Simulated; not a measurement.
{"formula": "Lu2Si2O7", "space_group": "P2_1/c", "property": "phonon spectrum", "method": {"name": "harmonic phonons by finite displacements in r²SCAN", "program": "The DFT code for the forces and phonopy 4.13 for the interpolation, with our own scripts for the force constants and sums", "known_error": "In our tests of r²SCAN on insulators without moments, the highest optical frequency at Γ, without any longitudinal shift, was typically 1.3% from the measured one (91 crystals) and the entropy at 298 K 1.2% (62), with nine in ten within about 6 and 4%, but one soft polar mode was 30% too low."}, "notes": ["The force constants are from frozen waves at 8 distinct wavevectors, on a superlattice that is at least 9 Å across.", "The LO–TO splitting is from Born charges and ε∞ found by perturbation theory with r²SCAN.", "The optical frequencies at Γ are without the shift of the longitudinal modes.", "On a superlattice under 10 Å across the displacements may be off by 5% or more, since it has few of the long waves on which they rest.", "The sums over the modes are given whether or not the crystal survives to each temperature, and leave out anharmonicity and thermal expansion.", "An instability between the calculated wavevectors could be missed, as could a weak one to a uniform strain.", "The Debye temperature is that of a Debye spectrum with the same mean frequency, and can lie far from the usual one, which rests on the sound waves.", "The dispersion's lines are in the reciprocal axes of the conventional cell, and run from Γ up to the wave that doubles the primitive cell. A point with * is interpolated, which is least sure for the lowest branches, and can make a real mode imaginary. At ζ = 0 the longitudinal modes have their shift for that direction. On a superlattice under 10 Å across, a low mode with * can be off by half or more, as one was in our test of HfVGe.", "Wavevectors q are in the reciprocal axes of the conventional cell.", "The remaining notes are on the crystal's structure and ground state.", "The gap in r²SCAN is typically 20 to 30% too narrow, by our tests."], "structure": {"cell": {"a": 4.703, "b": 10.629, "c": 5.492, "beta": 96.25}, "sites": [["Lu", "4e", 0.3912, 0.1512, 0.5925], ["Si", "4e", 0.1396, 0.613, 0.3534], ["O", "2a", 0, 0, 0], ["O", "4e", 0.1198, 0.2045, 0.2567], ["O", "4e", 0.2958, 0.5504, 0.1301], ["O", "4e", 0.3779, 0.684, 0.5412]], "relaxed_in": "r²SCAN", "starting_structure": "a calculated one from the Open Quantum Materials Database"}, "values": {"has_imaginary_modes": false, "highest_frequency_cm-1": 1177, "optical_frequencies_at_gamma_cm-1": [57, 92, 92, 96, 110, 115, 141, 142, 150, 152, 154, 165, 174, 203, 212, 212, 216, 229, 231, 247, 266, 267, 281, 310, 316, 331, 339, 356, 373, 389, 413, 422, 428, 431, 441, 442, 467, 471, 477, 490, 495, 510, 511, 518, 568, 576, 580, 667, 667, 841, 848, 885, 907, 913, 914, 914, 942, 943, 945, 949, 955, 1115, 1151], "highest_longitudinal_frequency_at_gamma_cm-1": 1177, "frequencies_at_zone_boundary_cm-1": {"q = (0, 1/2, 0)": [40, 40, 62, 62, 89, 89, 97, 97, 120, 120, 145, 145, 158, 158, 168, 168, 209, 209, 216, 216, 229, 229, 264, 264, 284, 284, 315, 315, 340, 340, 362, 362, 393, 393, 427, 427, 433, 433, 467, 467, 473, 473, 500, 500, 512, 512, 567, 567, 589, 589, 667, 667, 845, 845, 911, 911, 913, 913, 942, 942, 946, 946, 956, 956, 1154, 1154], "q = (0, 0, 1/2)": [67, 67, 89, 89, 96, 96, 119, 119, 142, 142, 152, 152, 157, 157, 191, 191, 196, 196, 223, 223, 240, 240, 255, 255, 272, 272, 326, 326, 359, 359, 364, 364, 403, 403, 415, 415, 440, 440, 463, 463, 468, 468, 480, 480, 496, 496, 548, 548, 578, 578, 674, 674, 862, 862, 878, 878, 913, 913, 933, 933, 959, 959, 997, 997, 1134, 1134], "q = (1/2, 0, 0)": [67, 76, 91, 94, 100, 105, 113, 122, 129, 131, 142, 150, 156, 157, 166, 170, 194, 201, 231, 231, 236, 238, 263, 278, 282, 294, 316, 326, 330, 333, 359, 372, 382, 398, 405, 407, 432, 450, 458, 460, 479, 492, 494, 505, 510, 519, 522, 544, 558, 561, 662, 673, 850, 872, 879, 880, 905, 920, 922, 922, 927, 947, 1014, 1049, 1117, 1136], "q = (1/2, 1/2, 1/2)": [67, 67, 87, 87, 96, 96, 107, 107, 118, 118, 139, 139, 158, 158, 158, 158, 196, 196, 224, 224, 239, 239, 267, 267, 277, 277, 315, 315, 341, 341, 347, 347, 378, 378, 419, 419, 446, 446, 447, 447, 468, 468, 513, 513, 528, 528, 544, 544, 554, 554, 672, 672, 843, 843, 897, 897, 910, 910, 933, 933, 956, 956, 980, 980, 1124, 1124], "q = (1/2, 1/2, 0)": [74, 74, 88, 88, 95, 95, 123, 123, 136, 136, 142, 142, 158, 158, 165, 165, 198, 198, 223, 223, 242, 242, 273, 273, 287, 287, 319, 319, 327, 327, 375, 375, 382, 382, 425, 425, 431, 431, 454, 454, 482, 482, 503, 503, 517, 517, 531, 531, 560, 560, 668, 668, 862, 862, 876, 876, 911, 911, 923, 923, 938, 938, 1033, 1033, 1126, 1126], "q = (0, 1/2, 1/2)": [76, 76, 78, 78, 107, 107, 113, 113, 137, 137, 159, 159, 172, 172, 177, 177, 197, 197, 221, 221, 242, 242, 253, 253, 273, 273, 327, 327, 359, 359, 364, 364, 400, 400, 404, 404, 453, 453, 464, 464, 472, 472, 473, 473, 510, 510, 534, 534, 578, 578, 675, 675, 861, 861, 877, 877, 913, 913, 933, 933, 963, 963, 991, 991, 1135, 1135], "q = (1/2, 0, 1/2)": [79, 79, 81, 81, 92, 92, 118, 118, 119, 119, 137, 137, 153, 153, 161, 161, 198, 198, 221, 221, 239, 239, 271, 271, 276, 276, 314, 314, 339, 339, 348, 348, 374, 374, 422, 422, 435, 435, 461, 461, 469, 469, 513, 513, 525, 525, 546, 546, 552, 552, 672, 672, 843, 843, 896, 896, 912, 912, 932, 932, 955, 955, 981, 981, 1124, 1124]}, "dispersion_cm-1": {"(ζ, 0, 0)": {"ζ = 0": [0, 0, 0, 57, 92, 92, 96, 112, 115, 141, 144, 150, 151, 155, 165, 174, 203, 212, 212, 227, 231, 247, 250, 266, 281, 304, 316, 325, 331, 339, 356, 373, 389, 414, 422, 428, 431, 441, 444, 471, 477, 479, 490, 495, 510, 511, 518, 568, 576, 586, 667, 667, 841, 854, 885, 907, 914, 914, 942, 943, 945, 946, 955, 1041, 1115, 1164], "ζ = 1/4*": [57, 66, 78, 81, 89, 98, 100, 123, 125, 133, 140, 146, 150, 160, 161, 175, 188, 201, 225, 227, 238, 242, 267, 267, 278, 303, 319, 324, 325, 337, 368, 372, 380, 394, 415, 422, 437, 443, 445, 467, 475, 491, 501, 503, 507, 509, 515, 562, 564, 574, 664, 671, 852, 852, 889, 890, 907, 912, 923, 932, 937, 961, 988, 1046, 1117, 1150], "ζ = 1/2": [67, 76, 91, 94, 100, 105, 113, 122, 129, 131, 142, 150, 156, 157, 166, 170, 194, 201, 231, 231, 236, 238, 263, 278, 282, 294, 316, 326, 330, 333, 359, 372, 382, 398, 405, 407, 432, 450, 458, 460, 479, 492, 494, 505, 510, 519, 522, 544, 558, 561, 662, 673, 850, 872, 879, 880, 905, 920, 922, 922, 927, 947, 1014, 1049, 1117, 1136]}, "(0, ζ, 0)": {"ζ = 0": [0, 0, 0, 57, 92, 92, 96, 110, 117, 141, 142, 151, 152, 154, 165, 175, 203, 212, 216, 223, 229, 233, 247, 267, 281, 298, 310, 316, 331, 339, 361, 373, 390, 413, 422, 428, 431, 441, 442, 467, 471, 477, 490, 510, 511, 518, 561, 576, 580, 595, 667, 667, 841, 848, 907, 913, 914, 914, 942, 943, 945, 949, 955, 956, 1151, 1156], "ζ = 1/4*": [21, 33, 50, 53, 86, 90, 91, 114, 119, 128, 143, 149, 156, 156, 166, 172, 205, 212, 215, 220, 229, 231, 254, 268, 281, 292, 312, 316, 334, 341, 360, 370, 390, 404, 423, 429, 430, 435, 458, 468, 470, 476, 493, 508, 510, 515, 563, 572, 584, 593, 667, 667, 842, 847, 909, 913, 913, 914, 942, 942, 945, 948, 955, 956, 1152, 1155], "ζ = 1/2": [40, 40, 62, 62, 89, 89, 97, 97, 120, 120, 145, 145, 158, 158, 168, 168, 209, 209, 216, 216, 229, 229, 264, 264, 284, 284, 315, 315, 340, 340, 362, 362, 393, 393, 427, 427, 433, 433, 467, 467, 473, 473, 500, 500, 512, 512, 567, 567, 589, 589, 667, 667, 845, 845, 911, 911, 913, 913, 942, 942, 946, 946, 956, 956, 1154, 1154]}, "(0, 0, ζ)": {"ζ = 0": [0, 0, 0, 57, 92, 92, 96, 113, 115, 141, 142, 150, 151, 165, 169, 174, 203, 212, 212, 216, 231, 238, 247, 266, 270, 281, 316, 331, 339, 349, 356, 373, 389, 416, 422, 428, 431, 441, 443, 468, 471, 477, 490, 495, 511, 518, 547, 568, 576, 606, 667, 667, 841, 863, 885, 907, 914, 914, 933, 942, 943, 945, 955, 1019, 1115, 1165], "ζ = 1/4*": [48, 53, 73, 85, 88, 92, 99, 119, 130, 133, 140, 150, 163, 172, 172, 183, 199, 201, 221, 226, 231, 237, 248, 266, 271, 276, 324, 329, 339, 357, 362, 370, 390, 413, 422, 423, 436, 440, 443, 469, 470, 474, 482, 500, 501, 503, 550, 555, 576, 591, 667, 676, 848, 865, 882, 890, 912, 912, 937, 939, 951, 951, 971, 1013, 1121, 1153], "ζ = 1/2": [67, 67, 89, 89, 96, 96, 119, 119, 142, 142, 152, 152, 157, 157, 191, 191, 196, 196, 223, 223, 240, 240, 255, 255, 272, 272, 326, 326, 359, 359, 364, 364, 403, 403, 415, 415, 440, 440, 463, 463, 468, 468, 480, 480, 496, 496, 548, 548, 578, 578, 674, 674, 862, 862, 878, 878, 913, 913, 933, 933, 959, 959, 997, 997, 1134, 1134]}}, "density_of_states": {"bin_width_cm-1": 100, "percent_of_modes": [9, 17, 13, 12, 14, 10, 3, 0, 6, 11, 1, 3]}, "mean_frequency_cm-1": 449, "mean_frequency_by_element_cm-1": {"Lu": 136, "Si": 596, "O": 497}, "debye_temperature_of_the_mean_frequency_K": 862, "widest_gap_cm-1": 155, "branch_groups": [{"branches": 50, "range_cm-1": [0, 614], "kinetic_energy_percent": {"O": 63, "Lu": 24, "Si": 13}}, {"branches": 2, "range_cm-1": [662, 686], "kinetic_energy_percent": {"Si": 55, "O": 44}}, {"branches": 12, "range_cm-1": [841, 1055], "kinetic_energy_percent": {"O": 67, "Si": 32}}, {"branches": 2, "range_cm-1": [1115, 1177], "kinetic_energy_percent": {"O": 83, "Si": 17}}], "zero_point_energy_meV_per_atom": 83.5, "vibrational_free_energy_meV_per_atom": {"50 K": 83, "100 K": 82, "200 K": 73, "298 K": 59, "600 K": -20, "1000 K": -176}, "vibrational_entropy_J_per_K_mol_atoms": {"50 K": 1.3, "100 K": 4.6, "200 K": 11.5, "298 K": 17.6, "600 K": 31.4, "1000 K": 43.2}, "isochoric_heat_capacity_J_per_K_mol_atoms": {"50 K": 2.8, "100 K": 7.0, "200 K": 13.2, "298 K": 17.0, "600 K": 22.0, "1000 K": 23.8}, "isochoric_specific_heat_at_298_K_J_per_g_K": 0.361, "mean_on_site_force_constant_N_per_m": {"Lu": 258, "Si": 731, "O": 310}, "rms_displacement_along_one_axis_at_298_K_Å": {"Lu": 0.066, "Si": 0.062, "O": 0.086}, "rms_displacement_along_one_axis_at_0_K_Å": {"Lu": 0.03, "Si": 0.039, "O": 0.056}, "rms_displacement_by_axis_at_298_K_Å": {"Lu": {"a": 0.073, "b": 0.061, "c": 0.063}, "Si": {"a": 0.059, "b": 0.061, "c": 0.064}, "O": {"a": 0.086, "b": 0.085, "c": 0.087}}}, "ground_state": {"method": "r²SCAN", "program": "dft", "energy_above_hull_meV_per_atom": 0, "magnetic_order": "none"}, "notes_on_the_results": {"notes": ["The zone's boundary is listed only where a wave doubles the cell. The softest mode there has 73% of its kinetic energy on Lu and 18% on O."]}, "run_times": {"this_property": ["r²SCAN single point, 37 runs (22 atoms, 48 k-points): 25 to 39 s each on 4 vCPUs (AMD EPYC), summing to 21 min.", "r²SCAN single point, 122 runs (44 atoms, 24 k-points): 13 to 57 s each on 16 vCPUs (AMD EPYC), summing to 47 min.", "r²SCAN DFPT permittivity and Born charges with their ground state (22 atoms, 40 k-points, further k-points of its own for the field's response): 20 s on 16 vCPUs (AMD EPYC).", "phonopy, phonon spectrum and thermal properties from given force constants (22 atoms): 6 s on 4 vCPUs (AMD EPYC).", "phonopy, phonon density of states from given force constants (22 atoms): 3 s on 4 vCPUs (AMD EPYC).", "phonopy, phonon dispersion from given force constants (22 atoms): 2 s on 4 vCPUs (AMD EPYC).", "Together these used 14 vCPU-hours."]}}